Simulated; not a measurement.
{"formula": "Ba6PdPt2", "space_group": "P-31m", "property": "plasma frequency and Fermi velocity", "method": {"name": "r²SCAN+rVV10", "program": "The DFT code and BoltzTraP2 26.3.1", "known_error": "In our tests on 28 metals, its plasma frequencies missed the measured ones by 13% in the median and were mostly too high, most of all in the magnets Fe and FeSn, at 1.7 and 2.6 times the measured."}, "notes": ["BoltzTraP2 interpolated the bands from 1116 irreducible k-points. The sums over the Fermi surface are at 300 K, without spin–orbit coupling. The plasma frequency is Drude's, unscreened. All electrons are taken to have one mean free path λ, which isn't calculated. Correlations that make electrons heavier are left out."], "values": {"plasma_frequency_eV": 2.43, "rms_fermi_velocity_1e5_m_per_s": 4.64, "resistivity_times_mean_free_path_1e-16_ohm_m2": 40.1, "lowest_plasma_frequency_eV": 2.25, "highest_plasma_frequency_eV": 2.51, "resistivity_times_mean_free_path_along_best_axis_1e-16_ohm_m2": 39.2, "resistivity_times_mean_free_path_along_worst_axis_1e-16_ohm_m2": 42.0}, "structure": {"cell": {"a": 7.867, "c": 7.513}, "sites": [["Ba", "6k", 0.3369, 0, 0.2257], ["Pd", "1a", 0, 0, 0], ["Pt", "2c", "1/3", "2/3", 0]], "relaxed_in": "r²SCAN+rVV10", "starting_structure": "a calculated one from the Alexandria database"}, "ground_state": {"method": "r²SCAN+rVV10", "program": "dft", "energy_above_hull_meV_per_atom": 4, "magnetic_order": "none"}, "notes_on_the_results": {"notes": ["The plasma frequency is 2.51 eV in the ab plane and 2.25 along c, with a root mean square of 2.43. On their own k-mesh, these sums have 0.47 states per eV and atom at the Fermi level.", "The resistivity times λ is 39.2 × 10⁻¹⁶ Ω m² in the ab plane and 42.0 along c, with a harmonic mean of 40.1."]}, "run_times": {"this_property": ["r²SCAN+rVV10 single point with band energies, 7 runs (9 atoms, 150 k-points): from 11 s (bands at 34 k-points) to 57 s (bands at 1,116 k-points) on 16 vCPUs (AMD EPYC), summing to 3.0 min.", "BoltzTraP2, band interpolation and Boltzmann transport, 4 runs (9 atoms, 7 bands): from 4 s (34 irreducible k-points) to 10 s (1,116 irreducible k-points) on 4 vCPUs (AMD EPYC), summing to 24 s.", "Together these used 49 vCPU-minutes."]}}